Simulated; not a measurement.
{"title": "Fe dissolved in β-Ta", "series": ["Fe in elemental metals, between the sites", "Fe in elemental metals, on the host's site", "Guests in β-Ta, between the sites", "Guests in β-Ta, on the host's site"], "method": "Plane-wave PAW DFT in our DFT code, in a neutral periodic cell of the ideal crystal, of fixed size, at 0 K, with no zero-point energy or spin–orbit coupling. The learned potential PET-OMat-S 1.0 proposed starting structures, and gives none of the values. r²SCAN relaxed them with quicker settings: a 2×2×2 k-mesh, a smearing of 0.2 eV, coarser grids, larger cores for a host's late metals, and plane waves that fade out around 390 eV. r²SCAN's energies are single points at those structures, on a 5×5×5 mesh (interpolated from a coarser one) with that cutoff at 510 eV and a search for lower electronic and magnetic states, and are extrapolated from a smearing of 0.1 eV to none. PBEsol, RPBE and optB86b-vdW gave single points on the coarse mesh, with spin only where r²SCAN has moments and with those structures stretched to each one's own lattice, and take r²SCAN's correction for the mesh. Tantalum has 13 valence electrons.", "definitions": "A solution energy is that of putting one guest atom in the crystal, and is positive where that costs energy. The guest comes from body-centred cubic Fe, whose atoms' moments, in μB, are 2.6 in r²SCAN, 2.1 in PBEsol, 2.2 in RPBE and 2.1 in optB86b-vdW. A removed host atom joins the host. A relaxation volume is by how much the defect would swell the crystal at a fixed shape (which the bulk modulus also assumes), from the cell's pressure. The strain energy is roughly what that swelling would take off the solution energy, and hasn't been taken off. A route's highest saddle includes the making of any vacancy, and so is its activation energy in equilibrium, along its easiest direction. Routes and sites that aren't listed aren't compared, and may be lower.", "known_errors": "These solution energies haven't been checked against measurements. Fast diffusers' activation energies in Ti and Zr were on average 24% off the measured ones. That misses our mark for the values. In tests, a final mesh 1.6 times as dense moved 9 solution energies by 0.03 eV on average (0.9% of their size, and 0.06 eV at most). Cells of twice the size moved 15 solution energies by 0.05 eV on average (1.4% of their size, and 0.19 eV at most). VASP in our DFT code's place moved 9 solution energies by 0.01 eV on average (0.3% of their size, and 0.03 eV at most).", "host": {"name": "β-Ta", "structure": "σ type (the β phase)", "space_group": "P4_2/mnm (136)", "r²SCAN lattice constants, Å": [10.209, 10.209, 5.304], "r²SCAN bulk modulus, GPa": 203, "supercell": "120 sites, at least 14.44 Å from their images"}, "sites": {"on the Ta site": {"solution energy, eV": {"r²SCAN": 0.18, "PBEsol": -0.22, "RPBE": -0.08, "optB86b-vdW": -0.19}, "agreement": "r²SCAN, PBEsol, RPBE and optB86b-vdW put it from -0.22 to 0.18 eV, a spread of 222% of r²SCAN's value, and differ on its sign.", "in r²SCAN": {"guest's nearest atoms' distances, Å": {"Ta": [2.64, 2.7, 2.81, 2.81, 2.81, 2.84, 2.92, 2.92, 2.95, 2.95, 3.1, 3.1]}, "guest's Bader charge, e": -0.79, "guest's Bader volume, Å³": 15.8, "guest's moment, μB": 2.32, "relaxation volume, Å³": -7.6, "guest's moment in the other methods, μB": {"PBEsol": 0.0, "RPBE": 1.32, "optB86b-vdW": 0.37}, "those distances in the perfect crystal, Å": {"Ta": [2.75, 2.79, 2.86, 2.89, 2.9, 2.9, 2.95, 2.95, 2.98, 2.98, 3.12, 3.12]}, "guest's distance from the site, Å": 0.04, "largest move of a host atom, Å": 0.11, "strain energy of the fixed cell, eV": 0.02, "atoms around the guest (x y z from it, Å)": "Ta 0.68 -2.55 0.00; Ta -1.92 -1.89 0.00; Ta -0.61 2.74 0.00; Ta 0.33 1.14 2.55; Ta 0.33 1.14 -2.55; Ta 1.96 2.06 0.00; Ta -2.53 0.65 1.31; Ta -2.53 0.65 -1.31; Ta 2.53 -0.73 1.32; Ta 2.53 -0.73 -1.32; Ta -0.38 -1.55 2.66; Ta -0.38 -1.55 -2.66", "each Wyckoff site's energy over the lowest, with the quicker settings, eV": [["2a", 0.07], ["4f", 1.51], ["8i", 0.75], ["8i", 0.0], ["8j", 0.73]]}}, "added, as an interstitial": {"solution energy, eV": {"r²SCAN": 1.86, "PBEsol": 1.27, "RPBE": 1.43, "optB86b-vdW": 1.25}, "agreement": "r²SCAN, PBEsol, RPBE and optB86b-vdW put it from 1.25 to 1.86 eV, a spread of 33% of r²SCAN's value.", "in r²SCAN": {"form": "The guest lies off the sites, 1.68 Å from the nearest.", "guest's nearest atoms' distances, Å": {"Ta": [2.17, 2.33, 2.33, 2.46, 2.46]}, "guest's Bader charge, e": -1.41, "guest's Bader volume, Å³": 15.2, "guest's moment, μB": 0.0, "relaxation volume, Å³": 12.0, "atoms around the guest (x y z from it, Å)": "Ta 1.53 -1.53 0.00; Ta -1.27 1.27 1.49; Ta -1.27 1.27 -1.49; Ta -1.48 -1.96 0.00; Ta 1.96 1.48 0.00; Ta -0.40 -1.54 -2.60; Ta -0.40 -1.54 2.60; Ta 1.54 0.40 -2.60; Ta 1.54 0.40 2.60", "strain energy of the fixed cell, eV": 0.04}}}, "compared": {"lowest of these sites": {"r²SCAN": "Ta site", "PBEsol": "Ta site", "RPBE": "Ta site", "optB86b-vdW": "Ta site"}, "each route's highest saddle over the guest on its lowest site, eV": {"as an interstitial": {"r²SCAN": 3.02, "PBEsol": 2.79, "RPBE": 2.72, "optB86b-vdW": 2.69}}}, "run_times": ["r²SCAN relaxation of the perfect supercell, in our DFT code (120 atoms): 214 s on 16 vCPUs (AMD EPYC).", "r²SCAN single points at the full cutoff, on the fine mesh with a search for lower electronic states, and on the coarse mesh, in our DFT code (120 atoms): 2,134 s on 16 vCPUs (AMD EPYC).", "single points in PBEsol, RPBE, optB86b-vdW, in our DFT code (120 atoms): 274 s on 8 vCPUs (AMD EPYC).", "relaxations of a reference crystal or molecule in each functional, in our DFT code, 6 runs (1 to 30 atoms): 5 to 160 s each on 8 vCPUs (AMD EPYC).", "a search for single sites' forms with the learned potential PET-OMat-S 1.0, which only proposes structures (120 atoms): 427 s on 4 vCPUs (AMD EPYC).", "r²SCAN relaxations of one site, in our DFT code (120 atoms): 3,281 s on 8 vCPUs (Intel Xeon Platinum 8488C).", "r²SCAN single points at the full cutoff, on the fine mesh with a search for lower electronic states, and on the coarse mesh, in our DFT code, 5 runs (120 to 121 atoms): 42 to 80 s each on one H100.", "single points in PBEsol, RPBE, optB86b-vdW, in our DFT code, 2 runs (120 to 121 atoms): 54 to 109 s each on one H100.", "a search for forms and paths with the learned potential PET-OMat-S 1.0, which only proposes structures (121 atoms): 1,015 s on 8 vCPUs (AMD EPYC).", "a stretch of the search for the lowest path, which is many r²SCAN relaxations and elastic bands, in our DFT code (121 atoms): 2,030 s on one H100."]}